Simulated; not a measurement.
{"formula": "Rb2HgCdCl6", "space_group": "I4/m", "property": "effective masses", "method": {"name": "r²SCAN+rVV10 without spin–orbit coupling or phonons, as the bare bands' conductivity masses, averaged over each edge's carriers at 300 K", "program": "The DFT code and BoltzTraP2 26.3.1", "known_error": "In our tests against HSE06 with spin–orbit coupling, r²SCAN's mean masses were 8% off for the electrons of 12 semiconductors and 13% off for the holes of nine, which were mostly too light."}, "notes": ["A carrier's mass is the harmonic mean over directions.", "The distance to the next band is the least at one k-point, among the states within 0.1 eV of the edge.", "Spin–orbit coupling on its heavy atoms can change the masses markedly.", "Coordinates of k are in the reciprocal axes of the conventional cell.", "The remaining notes are on the crystal's structure and ground state.", "The gap of a halide in r²SCAN+rVV10 is typically 25 to 35% too narrow, by our tests."], "structure": {"cell": {"a": 7.178, "c": 10.756}, "sites": [["Rb", "4d", 0, 0.5, 0.25], ["Hg", "2a", 0, 0, 0], ["Cd", "2b", 0, 0, 0.5], ["Cl", "4e", 0, 0, 0.2564], ["Cl", "8h", 0.1911, 0.3094, 0]], "relaxed_in": "r²SCAN+rVV10", "starting_structure": "a calculated one from the Alexandria database"}, "values": {"electron_mass_mₑ": 0.36, "electron_masses_by_direction_mₑ": {"in the ab plane": 0.37, "along c": 0.33}, "electron_density_of_states_mass_mₑ": 0.35, "effective_density_of_conduction_states_at_300_K_per_cm3": 5.2e+18, "conduction_bottom_at": "Γ", "distance_to_the_next_conduction_band_eV": 4.11, "hole_mass_mₑ": 0.92, "hole_masses_by_direction_mₑ": {"in the ab plane": 0.65, "along c": 5.3}, "hole_density_of_states_mass_mₑ": 2.9, "effective_density_of_valence_states_at_300_K_per_cm3": 1.2e+20, "valence_top_at": "zone-boundary point k = (0, 0, 1)", "distance_to_the_next_valence_band_eV": 0.06}, "ground_state": {"method": "r²SCAN+rVV10", "program": "dft", "energy_above_hull_meV_per_atom": 24, "magnetic_order": "none"}, "notes_on_the_results": {"notes": ["The valence band comes within 0.02 eV of its top at Γ too.", "The remaining notes are on the crystal's structure and ground state.", "The crystal's relaxation began in space group P-1 with 10 atoms in the primitive cell, and ended within 0.03 Å of the higher symmetry of space group I4/m."]}, "run_times": {"this_property": ["r²SCAN+rVV10 single point with band energies, 6 runs (10 atoms, 36 k-points): from 4 s (bands at 90 k-points) to 13 s (bands at 281 k-points) on 16 vCPUs, summing to 52 s.", "BoltzTraP2, band interpolation and Boltzmann transport (10 atoms, 3 bands, 664 irreducible k-points): 22 s on 4 vCPUs (AMD EPYC).", "Together these used 15 vCPU-minutes."]}}